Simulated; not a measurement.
{"formula": "C16H17ClO6", "space_group": "C2", "property": "band gap", "method": {"name": "HSE06, without phonons or spin–orbit coupling, but for the values that name the coupling", "program": "dft", "known_error": "In our tests on crystals of molecules or rare-gas atoms, HSE06's gap was 2 to 4.6 eV narrower than our G₀W₀'s and 3.8 narrower than one measured band gap, though 0.3 above one edge of absorption."}, "notes": ["Coordinates of k are in the reciprocal axes of the conventional cell."], "structure": {"cell": {"a": 24.574, "b": 5.227, "c": 13.004, "beta": 116.92}, "sites": [["C", "4c", 0.0128, 0, 0.2172], ["C", "4c", 0.0445, 0.1509, 0.3288], ["C", "4c", 0.0701, 0.1157, 0.9613], ["C", "4c", 0.0555, 0.832, 0.1955], ["C", "4c", 0.0968, 0.3226, 0.049], ["C", "4c", 0.0827, 0.9635, 0.4258], ["C", "4c", 0.1082, 0.0907, 0.544], ["C", "4c", 0.1093, 0.7579, 0.2788], ["C", "4c", 0.1265, 0.7644, 0.6842], ["C", "4c", 0.1324, 0.8419, 0.4006], ["C", "4c", 0.1518, 0.3929, 0.8146], ["C", "4c", 0.1707, 0.5688, 0.7563], ["C", "4c", 0.1915, 0.2027, 0.8813], ["C", "4c", 0.2291, 0.5514, 0.7638], ["C", "4c", 0.2315, 0.8607, 0.1695], ["C", "4c", 0.25, 0.1878, 0.8898], ["H", "4c", -0.0138, 0.445, 0.624], ["H", "4c", 0.0239, 0.8857, 0.7805], ["H", "4c", 0.0048, 0.8182, 0.4079], ["H", "4c", 0.0402, 0.7646, 0.1078], ["H", "4c", 0.0687, 0.343, 0.0939], ["H", "4c", 0.0712, 0.1433, 0.5643], ["H", "4c", 0.0751, 0.2926, 0.3201], ["H", "4c", 0.0961, 0.5051, 1.0077], ["H", "4c", 0.1056, 0.4057, 0.8045], ["H", "4c", 0.1359, 0.2577, 0.5497], ["H", "4c", 0.1431, 0.271, 0.1106], ["H", "4c", 0.139, 0.6319, 0.2605], ["H", "4c", 0.154, 0.6853, 0.461], ["H", "4c", 0.177, 0.0644, 0.926], ["H", "4c", 0.1858, 0.8487, 0.1618], ["H", "4c", 0.219, 0.5402, 0.0573], ["H", "4c", 0.2432, 0.6868, 0.7175], ["O", "4c", -0.0003, 0.2713, 0.3513], ["O", "4c", 0.0154, 0.1843, 0.8755], ["O", "4c", 0.0457, 0.7534, 0.4267], ["O", "4c", 0.0757, 0.788, 0.6772], ["O", "4c", 0.0933, 0.9091, 0.9648], ["O", "4c", 0.1487, 0.9115, 0.6274], ["Cl", "4c", 0.1949, 0.0692, 0.4329]], "relaxed_in": "r²SCAN+rVV10", "starting_structure": "a measured one from the Crystallography Open Database"}, "values": {"band_gap_eV": 4.89, "gap_type": "indirect", "valence_top_at": "zone-boundary point k = (0.5, 0.5, −0.5)", "conduction_bottom_at": "Γ", "least_direct_gap_eV": 4.92, "least_direct_gap_at": "zone-boundary point k = (1, 0, −0.5)", "band_gap_with_spin_orbit_eV": 4.89}, "ground_state": {"method": "r²SCAN+rVV10", "program": "dft", "energy_above_hull_meV_per_atom": 221, "band_gap_eV": 4.06, "magnetic_order": "none"}, "notes_on_the_results": {"notes": ["Spin–orbit coupling doesn't change the gap in r²SCAN on this structure, and so is taken not to change HSE06's.", "The remaining notes are on the crystal's structure and ground state.", "Its volume ends 7% smaller than in the measured structure from which it began. The calculation leaves out thermal and zero-point expansion."]}, "run_times": {"this_property": ["HSE06 single point with band energies (80 atoms, 10 k-points, bands at 4 k-points): 96 s on 32 vCPUs (Intel Xeon).", "r²SCAN single point, 2 runs (80 atoms): 19 s (20 k-points) and 52 s (60 k-points) on 16 vCPUs (Intel Xeon).", "r²SCAN single point with band energies, 2 runs (80 atoms, 20 k-points): 26 s (bands at 6 k-points) and 36 s (bands at 44 k-points) on 16 vCPUs.", "r²SCAN+SOC single point with band energies (80 atoms, 20 k-points, with a search for the band edges over many further k-points): 4.4 min on 16 vCPUs (Intel Xeon).", "Together these used 2.6 vCPU-hours.", "Of these, the runs added for a study of the band edges with spin–orbit coupling (methods run: r²SCAN, r²SCAN+SOC) used 1.8 vCPU-hours.", "A calculation may also rest on runs that weren't added for it."]}}